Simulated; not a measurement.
{"formula": "MnCl2·2H2O", "space_group": "C2/m", "property": "refractive index and optical absorption", "method": {"name": "r²SCAN+U+rVV10 by independent particles, moved to HSE06's gap, without excitons, local fields, phonons or spin–orbit coupling", "program": "dft", "known_error": "We have no test on magnets, and in our tests on 54 other crystals with direct gaps over 1.2 eV, it missed the refractive index measured below the gap by 3% on average."}, "notes": ["In a magnet one shift for all transitions is crude, and those within an ion's own shell, which colour many such crystals, are missing. Local fields would lower the index and the absorption most for light polarised perpendicular to its chains.", "The onsets share the error of HSE06's gap. We have no test on such salts of divalent manganese, and in our tests on ten ionic halides without moments, to which it gave 4 to 6 eV, HSE06 was 1.1 to 2.6 eV narrower than the measured band gap.", "The remaining notes are on the crystal's structure and ground state.", "In our tests on oxides of divalent Mn or Ni, the gap in r²SCAN with a U was mostly too narrow, by up to 1.8 eV.", "r²SCAN+U+rVV10 can choose the wrong magnetic order, or give one to a crystal that really has none."], "values": {"refractive_index_at_long_wavelengths": 1.66, "electronic_permittivity": 2.77, "refractive_index_at_589_nm": 1.68, "refractive_index_at_589_nm_by_polarisation": {"along b": 1.65, "at 40° from a": 1.66, "at 47° from c": 1.74}, "birefringence_at_long_wavelengths": 0.085, "birefringence_at_589_nm": 0.091, "abbe_number": 48, "onset_of_direct_absorption_at_1_per_μm_eV": 5.8, "onset_above_band_gap_eV": 0.43, "onset_of_direct_absorption_at_10_per_μm_eV": 5.97, "direct_absorption_at_589_nm_per_μm": 0, "efficiency_of_an_ideal_solar_cell_0.5_μm_thick_by_direct_absorption_percent": 0.0}, "measured": ["Measured: refractive index 1.583 (at 589 nm, least principal value, grain immersion in white light).", "Measured: refractive index 1.613 (at 589 nm, middle principal value, 298 K).", "Measured: refractive index 1.666 (at 589 nm, greatest principal value, 293 K)."], "structure": {"cell": {"a": 7.232, "b": 8.659, "c": 3.666, "beta": 97.5}, "sites": [["Mn", "2a", 0, 0, 0], ["O", "4g", 0, 0.2457, 0], ["H", "8j", 0.0825, 0.3126, 0.1608], ["Cl", "4i", 0.2478, 0, 0.5517]], "relaxed_in": "r²SCAN+U+rVV10 (U = 1.7 eV on Mn)", "starting_structure": "a measured one from the Crystallography Open Database"}, "ground_state": {"method": "r²SCAN+U+rVV10", "program": "dft", "energy_above_hull_meV_per_atom": 0, "magnetic_order": "antiferromagnetic"}, "notes_on_the_results": {"notes": ["Every transition is moved up by 0.84 eV, which makes the least direct gap 5.37 eV, as in HSE06. That is also its band gap.", "The transition across r²SCAN+U+rVV10's least direct gap is forbidden or nearly so: its Kane energy 2|p|²/m is under 0.01 eV. The first transition at that point whose mean Kane energy is 1 eV or more lies 1.37 eV higher.", "Direct absorption that is under 1 per μm, but can still matter in a thick piece, begins at the least direct gap of 5.37 eV.", "Some polarisation reaches 1 per μm at 5.74 eV, and at 5.98 eV all of them do, a spread of 0.24 eV. The first polarisation lies perpendicular to the bc plane and the last along b, 90° apart.", "Up to 12 eV, the mean ε₂, smoothed, has peaks of 0.39 at 6.0 eV, 2.8 at 8.4 eV, 3.2 at 9.8 eV and 3.2 at 11.3 eV."]}, "run_times": {"this_property": ["HSE06 single point with band energies (18 atoms, 30 k-points, bands at 5 k-points, spin-polarised): 31 s on 16 vCPUs (AMD EPYC).", "r²SCAN+U+rVV10 single point with independent-particle optics, 2 runs (18 atoms, 192 k-points, spin-polarised): 22 s (1 k-point for the optics, 43 empty bands) and 6.3 min (61 empty bands) on 16 vCPUs (AMD EPYC).", "Together these used 1.9 vCPU-hours."]}}